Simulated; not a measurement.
{"formula": "Pd7Ga3", "space_group": "C2/m", "property": "pair of antisites", "of": {"defect": "Ga and Pd on each other's sites", "charge": 0}, "method": {"name": "r²SCAN supercell, relaxed in a fixed cell", "program": "dft", "known_error": "It wasn't checked against measurement; in our tests larger cells changed it by up to 0.52 eV, and may change it by more where the two atoms aren't neighbours or leave their sites."}, "notes": ["Two nearby atoms of unlike elements, from among Ga and Pd, were exchanged in a supercell of 60 atoms that repeats every 9.7 Å, and all atoms were relaxed in the fixed cell.", "An element's sites are numbered in the order in which the structure lists them."], "structure": {"cell": {"a": 13.609, "b": 4.073, "c": 5.474, "beta": 105.06}, "sites": [["Pd", "2a", 0, 0, 0], ["Pd", "4i", 0.206, 0, 0.6382], ["Pd", "4i", 0.3735, 0, 0.1121], ["Pd", "4i", 0.4185, 0, 0.643], ["Ga", "2c", 0, 0, 0.5], ["Ga", "4i", 0.1911, 0, 0.1641]], "relaxed_in": "r²SCAN", "starting_structure": "a calculated one from the Materials Project"}, "values": {"energy_to_exchange_two_nearby_atoms_eV": 1.26}, "ground_state": {"method": "r²SCAN", "program": "dft", "energy_above_hull_meV_per_atom": 1, "magnetic_order": "none"}, "notes_on_the_results": {"notes": ["The cheapest pair is Ga1–Pd4 (2.54 Å), whose exchange takes 1.26 eV.", "The mean distance to the atoms that were nearest to each site goes from 2.63 to 2.71 Å with Pd on Ga1's site (7 Pd and 1 Ga, which end at 2.46 to 2.80 Å) and from 2.76 to 2.71 Å with Ga on Pd4's site (8 Pd and 1 Ga, which end at 2.46 to 2.83 Å).", "One Ga lies 5.4 Å away, about as far as the supercell reaches, yet its bond to one Pd, which is 4.7 Å from the defect, goes from 2.94 to 3.07 Å. So the distortion may be that of the defect and its copies together, and a lone one's may differ. A learned potential (PET-OMat) gave DFT its first guesses, and found no other low minimum by pushing the atoms around this pair, leaving aside any in which it goes back. Also relaxed: Ga2–Pd3 (2.55 Å), 0.21 eV higher; Ga2–Pd3 (2.57 Å), 0.31 eV higher; Ga1–Pd3 (3.12 Å), 0.45 eV higher; Ga1–Pd1 (2.74 Å), 0.50 eV higher; Ga2–Pd1 (2.52 Å), 0.51 eV higher; Ga2–Pd4 (2.88 Å), 0.62 eV higher; Ga2–Pd2 (2.55 Å), 0.78 eV higher; Ga1–Pd2 (2.71 Å), 1.03 eV higher. That comparison is only on the relaxation's coarser k-points."]}, "run_times": {"this_property": ["The learned potential PET-OMat, relaxations of a supercell with an antisite pair (60 atoms, 9 defect positions): 22 s on 16 vCPUs (Intel Xeon).", "r²SCAN relaxation in a fixed cell, 10 runs (60 atoms, 18 k-points, 4 steps): 24 s to 2.2 min each on 16 vCPUs, summing to 15 min.", "r²SCAN single point, 20 runs: from 36 s (10 atoms, 1,050 k-points) to 5.0 min (60 atoms, 18 k-points, spin-polarised) on 16 vCPUs, summing to 44 min.", "r²SCAN single point (10 atoms, 108 k-points): 41 s on 4 vCPUs (Intel Xeon).", "Together these used 16 vCPU-hours.", "Its runs, timed or not, include those on the perfect crystal."]}}